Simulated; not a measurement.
{"formula": "Li2Si2O5", "space_group": "Pbcn", "property": "large polarons", "method": {"name": "r²SCAN, by Fröhlich's model and Feynman's solution of it, from the band masses, the Born charges and the vibrations at Γ", "program": "dft", "known_error": "In our tests on six simple semiconductors and halides, the electrons' coupling lay within 20% of the value that follows from measurements in five (listed by Devreese, arXiv:cond-mat/0004497) and was half of it in CuCl (whose measured phonon we took from memory), and holes, edges of d or f bands and compounds of Pb, Bi or Po weren't tested."}, "notes": ["Masses are in electron masses, at the polar phonons' energy from each band edge, and α is the Fröhlich coupling. The model leaves out short-range forces, which can trap a carrier whatever its α.", "Here k is in the reciprocal vectors of the cell that is given.", "The remaining notes are on the crystal's structure and ground state.", "The gap in r²SCAN is typically 20 to 30% too narrow, by our tests."], "values": {"electron_frohlich_coupling": 1.95, "electron_polaron_binding_meV": 190, "electron_polaron_mass_m_e": 0.8, "hole_frohlich_coupling": null, "hole_polaron_binding_meV": null, "hole_polaron_mass_m_e": null, "mean_longitudinal_polar_phonon_meV": 95}, "structure": {"cell": {"a": 5.66, "b": 4.789, "c": 14.639}, "sites": [["Li", "8d", 0.0983, 0.192, 0.0509], ["Si", "8d", 0.0937, 0.3072, 0.8519], ["O", "4c", 0, 0.7568, 0.25], ["O", "8d", 0.0763, 0.2111, 0.5681], ["O", "8d", 0.1495, 0.3561, 0.3614]], "relaxed_in": "r²SCAN", "starting_structure": "a measured one from the Crystallography Open Database"}, "ground_state": {"method": "r²SCAN", "program": "dft", "energy_above_hull_meV_per_atom": 2, "magnetic_order": "none"}, "notes_on_the_results": {"notes": ["ε∞ is 2.45 and ε₀ is 5.18, and 1/ε∞ − 1/ε₀, as a mean over directions, is 0.215. The longitudinal polar modes that screen most lie between 63 and 153 meV.", "Electrons, at Γ: the conductivity mass is 0.55, and α uses ⟨√m⟩² = 0.55. Summed over the polar modes, α is 1.95, and with a mean phonon of 95 meV the length √(ħ/2mω) is 8.5 Å. The polaron is bound by 190 meV, and its mass is 0.80.", "Holes, at a point near k = (0, 0.44, 0): the conductivity mass is 6.5, and α uses ⟨√m⟩² = 8.1, over 2 bands. Summed over the polar modes, α is 7.46, and with a mean phonon of 95 meV the length √(ħ/2mω) is 2.2 Å. The polaron is bound by 839 meV, and its mass is 170. The bands' mixing, which is left out, would make the polaron heavier. The polaron's binding and mass are unsure, since so strongly coupled a carrier may well trap itself and hop, which a large polaron's model doesn't describe. None of these numbers for the holes counts as a value, since in r²SCAN another valley at a point near k = (0.42, 0, 0), or a flat stretch of the band, lies within 0.05 eV of their edge, and the model leaves that out."]}, "run_times": {"this_property": ["r²SCAN DFPT Γ-point phonons, permittivity and Born charges with their ground state (36 atoms, 24 k-points, further k-points of its own for the field's response): 80 s on 16 vCPUs (Intel Xeon).", "r²SCAN single point with band energies, 5 runs (36 atoms, 24 k-points): from 5 s (bands at 14 k-points) to 19 s (bands at 56 k-points) on 16 vCPUs (Intel Xeon), summing to 58 s.", "r²SCAN single point with band energies (36 atoms, 24 k-points, bands at 1 k-point): 22 s on 4 vCPUs (Intel Xeon).", "Together these used 38 vCPU-minutes."]}}